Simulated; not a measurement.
{"property": "core-level binding energies and their shifts (XPS)", "surface": "bare Co(0001)", "species": "AlHMe2 (hydridodimethylaluminium), after a reaction on the surface. It is split into CH3Al (bonded to the surface's Co), H (bonded to the surface's Co) and CH3 (bonded to the surface's Co). Within the adsorbate 1 Al–H and 1 Al–C bonds opened.", "structure_from": "r²SCAN+rVV10 in our DFT code relaxed it, after a search with a learned potential. That search was for the whole adsorbate and met this product on the way, so other products may lie lower, and the barrier to it wasn't calculated. In that functional it lies at -3.01 eV from the clean slab and the free adsorbate.", "series": ["Core levels of the products of the adsorption of compounds of Al on bare Co(0001), changing the ligands", "Core levels of the products of the adsorption of AlHMe2 on the close-packed faces of bare metals, changing the metal", "Core levels of the products of the adsorption of AlHMe2 on the metals, nitrides and oxides that meet in selective deposition, changing the surface"], "slab": "The slab was cut from the bulk crystal, with 4 atomic layers. The lowest 2 are held at the bulk's places. Here its cell has 64 Co, Al, 7 H and 2 C in all, on 0.84 nm², which makes 1.19 of the added species per nm².", "definition": "A binding energy is the energy that takes one electron out of that atom's core shell, with the other electrons relaxed and the nuclei held, as in the main line of an X-ray photoelectron spectrum (XPS). It counts from the Fermi level. For a shift from a gas, the clean face's work function is added. A shift is this line less the other, so that a positive one is a higher binding energy. Its initial-state part is the change in the depth of the shell's Kohn–Sham level without a hole, and its final-state part is the rest, which is negative where the hole is better screened. Satellites, multiplets and vibrations are left out.", "method": "Plane-wave PAW DFT in VASP 6.6.1, in r²SCAN, RPBE and PBEsol, all on that one structure, with a cutoff of 450 eV, real-space projectors, Gaussian smearing of 0.15 eV, a shifted 3×3 mesh, and the Coulomb kernel cut off across the vacuum. The PAW files are Co, Al_GW, H and C. Each energy is the difference of two self-consistent total energies, with and without the hole (ΔSCF). The hole is spherical and has no spin, and the rest of the core is frozen. The runs are spin-polarised, with a free moment. The electron goes to the Fermi level. Our own classical correction, for a charge and its mirror image with the calculated dipole, takes out the repulsion of the hole's periodic images. Charges are Bader's, from critic2, and count the hole's own. They're only a rough guide to a shift, since a hole makes its atom's basin swell, and the border between two atoms of one element moves easily. So a species' gain of Bader electrons overstates what the hole draws from the slab, most of all where its atom is bonded to the surface. A bond here is a distance within about 0.4 Å of the sum of two covalent radii. For H that is 0.3 Å, so a line's fragment may be named without an H that bridges to the surface.", "scale": "The calculation gives only differences, so each functional is made to match one measured line of each element, which no shift depends on: Al 2p3/2 at 72.7 eV from the Fermi level in aluminium (as given by Preobrajenski et al., 2021); C 1s at 290.84 eV in CH4 gas (as given by Wang and Chong, 2025); Co 2p3/2 at 778.06 eV from the Fermi level in CoTe₂ (as given by Shelke et al., 2025).", "known_errors": "Our lab check was on faces of metals, clean and with atoms or small molecules. r²SCAN missed 19 measured shifts of the substrate's own top atoms by 0.07 eV on average, or 20% of their mean size (RPBE by 0.06 eV and PBEsol by 0.06 eV), and by 0.1 at most, and had the right sign in 15 of the 15 of 0.2 eV or more. It missed 34 binding energies by 0.20 eV on average, or 0.05% (RPBE by 0.26 eV and PBEsol by 0.27 eV), and by 0.7 at most. In a change of those from one species or surface to another it missed by 0.29 eV, or 23% of the changes' mean size. That met our own marks. It had no case like this one, with such a species on this sort of substrate, so these values' errors may be larger. The scale of Al and Co is set in a metallic crystal, and carries over to other materials less well. On such scales r²SCAN's binding energies of gases were off from measurements by -0.1 to +0.1 eV for Sn, -1.2 to -0.3 eV for Ti, -1.1 to -0.3 eV for Cr, +0.3 to +0.4 eV for Fe and +0.2 to +0.9 eV for Co (at most 0.3%), and no other element was tested. A distance between such a line and another element's has that error too, and shifts between like compounds should be surer. On the molecules by which we chose the PAW files, r²SCAN's shifts differed on average from those of all-electron PySCF, whose whole core relaxes, by 0.15 eV for Al (6%; 6 molecules; 0.09 eV in the final-state part alone), 0.05 eV for C (1%; 10 molecules; 0.03 eV in the final-state part alone) and 0.04 eV for Co (5%; 2 molecules; 0.17 eV in the final-state part alone). In tests on Al, Cu or Ru, a line moved by 0.02 eV on average and 0.07 at most with the holes twice as far apart, at the same coverage (6 holes, in PBEsol); by 0.01 eV on average and 0.02 at most with a finer k-mesh (6 holes, in PBEsol); by 0.04 eV on average and 0.14 at most with a cutoff of 600 eV and exact projectors (6 holes, in r²SCAN). At the top of a tall species the holes' distance moved one by 0.11 eV. No thicker slab of a metal was tested. No shift of a surface species from a free molecule was checked against measurements, and such a one also has the error of the face's vacuum level. The lines are for this coverage, and include the field of the species in the other cells. In three PBEsol tests outside metals, a quarter of the coverage moved a line by 0.14 to 0.37 eV, or 14 to 27% of the species' change to the vacuum level. A line also depends on its structure: bonds 0.02 Å shorter moved one molecule's Hf 4f by 0.22 eV.", "substrate": {"about": "Its own lines are of a hole in a supercell of 36 atoms of the bulk crystal, at the slab's calculated lattice. The scales' crystals have lattices of their own, so even a pure metal's line can differ a little from the one that sets its scale.", "binding_energy_eV": {"Co 2p3/2": {"r²SCAN": 778.42, "RPBE": 778.29, "PBEsol": 778.35}}, "clean_face's_work_function_eV": {"r²SCAN": 5.01, "RPBE": 4.78, "PBEsol": 5.1}, "work_function_with_the_species_in_r²SCAN_eV": 4.26}, "lines": [{"line": "Al 2p3/2", "atom": "Al1", "which_is": "Al in CH3Al, bonded to C, and to 3 Co of the surface", "atoms_like_it_with_itself": 1, "bond_lengths_ang": {"C": [1.94], "surface Co": [2.4, 2.42, 2.43]}, "height_over_the_clean_face's_outermost_heavy_atom_ang": 1.9, "binding_energy_eV": {"r²SCAN": 72.5, "RPBE": 72.5, "PBEsol": 72.54}, "shifts": [{"from": "free AlHMe2's Al bonded to H and 2 C", "eV": {"r²SCAN": -2.29, "RPBE": -2.46, "PBEsol": -2.14}, "initial-state_part_in_r²SCAN_eV": 1.4, "final-state_part_in_r²SCAN_eV": -3.69}], "in_r²SCAN": {"bader_charge_without_and_with_the_hole_e": [1.74, 0.68], "species'_gain_of_bader_electrons_with_the_hole": 1.9, "correction_for_the_hole's_images_already_included_eV": 0.0}}, {"line": "C 1s", "atom": "C2", "which_is": "C in CH3, bonded to 3 H, and to 3 Co of the surface", "atoms_like_it_with_itself": 1, "bond_lengths_ang": {"H": [1.11, 1.11, 1.11], "surface Co": [2.16, 2.16, 2.16]}, "height_over_the_clean_face's_outermost_heavy_atom_ang": 1.7, "binding_energy_eV": {"r²SCAN": 283.79, "RPBE": 283.89, "PBEsol": 283.94}, "shifts": [{"from": "free AlHMe2's C bonded to 3 H and Al", "eV": {"r²SCAN": -0.85, "RPBE": -0.97, "PBEsol": -0.7}, "initial-state_part_in_r²SCAN_eV": 2.41, "final-state_part_in_r²SCAN_eV": -3.26}], "in_r²SCAN": {"bader_charge_without_and_with_the_hole_e": [-0.45, -1.24], "species'_gain_of_bader_electrons_with_the_hole": 0.64, "correction_for_the_hole's_images_already_included_eV": -0.01}}, {"line": "C 1s", "atom": "C3", "which_is": "C in CH3Al, bonded to 3 H and Al", "atoms_like_it_with_itself": 1, "bond_lengths_ang": {"H": [1.09, 1.09, 1.09], "Al": [1.94]}, "height_over_the_clean_face's_outermost_heavy_atom_ang": 3.9, "doubt": "With a hole in every cell the work function is under 2 eV, so the species probably draws too many electrons. In one such test, putting the holes twice as far apart cut those by 30%, and the line by 0.11 eV.", "binding_energy_eV": {"r²SCAN": 283.67, "RPBE": 283.74, "PBEsol": 283.73}, "shifts": [{"from": "free AlHMe2's C bonded to 3 H and Al", "eV": {"r²SCAN": -0.97, "RPBE": -1.12, "PBEsol": -0.91}, "initial-state_part_in_r²SCAN_eV": 1.1, "final-state_part_in_r²SCAN_eV": -2.07}], "in_r²SCAN": {"bader_charge_without_and_with_the_hole_e": [-0.8, -1.35], "species'_gain_of_bader_electrons_with_the_hole": 0.85, "correction_for_the_hole's_images_already_included_eV": -0.24}}, {"line": "Co 2p3/2", "atom": "Co4", "which_is": "surface Co bonded to 9 Co, and to C of the species", "atoms_like_it_with_itself": 3, "bond_lengths_ang": {"Co": "2.42 to 2.49", "species C": [2.16]}, "height_over_the_clean_face's_outermost_heavy_atom_ang": 0.1, "doubt": "The atom has a moment, so its measured line is split by the hole's spin, and this is only about the mean of those parts.", "binding_energy_eV": {"r²SCAN": 778.4, "RPBE": 778.18, "PBEsol": 778.23}, "shifts": [{"from": "the substrate's own line", "eV": {"r²SCAN": -0.02, "RPBE": -0.11, "PBEsol": -0.12}, "initial-state_part_in_r²SCAN_eV": -0.06, "final-state_part_in_r²SCAN_eV": 0.04}], "in_r²SCAN": {"bader_charge_without_and_with_the_hole_e": [0.12, 0.0], "moment_without_and_with_the_hole_muB": [1.82, 0.48], "correction_for_the_hole's_images_already_included_eV": 0.0}}, {"line": "Co 2p3/2", "atom": "Co5", "which_is": "surface Co bonded to H and 9 Co", "atoms_like_it_with_itself": 3, "bond_lengths_ang": {"H": [1.74], "Co": "2.41 to 2.49"}, "height_over_the_clean_face's_outermost_heavy_atom_ang": 0.0, "doubt": "The atom has a moment, so its measured line is split by the hole's spin, and this is only about the mean of those parts.", "binding_energy_eV": {"r²SCAN": 778.35, "RPBE": 778.17, "PBEsol": 778.2}, "shifts": [{"from": "the substrate's own line", "eV": {"r²SCAN": -0.06, "RPBE": -0.13, "PBEsol": -0.15}, "initial-state_part_in_r²SCAN_eV": -0.06, "final-state_part_in_r²SCAN_eV": 0.0}], "in_r²SCAN": {"bader_charge_without_and_with_the_hole_e": [0.06, -0.05], "moment_without_and_with_the_hole_muB": [1.8, 0.46], "range_of_the_like_atoms'_initial-state_shifts_from_this_one_eV": [-0.01, 0.04], "correction_for_the_hole's_images_already_included_eV": 0.0}}, {"line": "Co 2p3/2", "atom": "Co6", "which_is": "surface Co bonded to 9 Co, and to Al of the species", "atoms_like_it_with_itself": 3, "bond_lengths_ang": {"Co": "2.39 to 2.50", "species Al": [2.4]}, "height_over_the_clean_face's_outermost_heavy_atom_ang": 0.0, "doubt": "The atom has a moment, so its measured line is split by the hole's spin, and this is only about the mean of those parts.", "binding_energy_eV": {"r²SCAN": 778.4, "RPBE": 778.19, "PBEsol": 778.22}, "shifts": [{"from": "the substrate's own line", "eV": {"r²SCAN": -0.02, "RPBE": -0.1, "PBEsol": -0.13}, "initial-state_part_in_r²SCAN_eV": -0.09, "final-state_part_in_r²SCAN_eV": 0.07}], "in_r²SCAN": {"bader_charge_without_and_with_the_hole_e": [-0.41, -0.4], "moment_without_and_with_the_hole_muB": [1.69, 0.39], "correction_for_the_hole's_images_already_included_eV": 0.0}}], "agreement_of_the_functionals": {"shifts_whose_sign_they_agree_on": 3, "shifts_whose_sign_they_disagree_on": 0, "other_shifts_within_0.1_eV_of_zero_in_one_or_more": 3, "their_mean_span": "0.18 eV, or 26% of the shifts' mean size"}, "clean_face's_top_atoms'_binding_energies_in_r²SCAN_eV": ["Co bonded to 9 Co, 0.0 Å deep: 778.28", "Co bonded to 12 Co, 1.9 Å deep: 778.47"], "structure": {"about": "In Å, with z along the outward normal. The atoms with lines are numbered, and the rest of the species and the slab's nearest atoms follow.", "cell_ang": [[9.853, 0.0, 0.0], [-4.927, 8.533, 0.0], [0.0, 0.0, 21.0]], "atoms": ["Al1 0.00 0.00 0.00", "C2 -3.68 3.52 -0.27", "C3 0.00 -0.01 1.94", "Co4 -3.67 4.95 -1.89", "Co5 1.27 4.93 -1.91", "Co6 -1.23 0.69 -1.95", "H 1.00 -0.22 2.33", "H -0.68 -0.78 2.33", "H -0.32 0.95 2.34", "H -4.58 3.01 0.14", "H -2.82 3.00 0.19", "H -3.69 4.54 0.15", "H 0.02 4.22 -0.93", "Co -4.91 2.80 -1.89", "Co -2.44 2.79 -1.88", "Co -2.45 1.40 -3.87", "Co 0.02 1.39 -3.87", "Co 1.25 3.52 -3.86", "Co 2.48 5.65 -3.87", "Co -1.21 -0.75 -3.88", "Co -2.44 5.64 -3.85", "Co 1.27 0.68 -1.94", "Co 0.02 5.65 -3.87", "Co -3.68 3.52 -3.85", "Co -4.90 5.64 -3.87", "Co 3.70 4.96 -1.97", "Co 0.03 -1.48 -1.93", "Co 0.03 2.77 -1.87", "Co -2.41 -1.45 -1.92", "Co -3.66 0.64 -1.96", "Co -2.46 7.08 -1.93", "Co -1.19 4.95 -1.93", "Co 2.50 2.79 -1.96", "Co 0.02 7.09 -1.96", "Co -1.22 3.51 -3.85", "Co -3.68 -0.75 -3.88"]}, "run_times": ["the ground state of a slab in VASP, in PBEsol and then RPBE and then r²SCAN (74 atoms): 6,017 s on 16 vCPUs (Intel Xeon).", "a core hole of a slab in VASP, in PBEsol and then RPBE and then r²SCAN, 6 runs (74 atoms): 5,053 to 11,442 s each on 16 vCPUs (AMD EPYC, Intel Xeon)."]}